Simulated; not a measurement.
{"formula": "In6MoO12", "space_group": "R-3", "property": "point defect", "of": {"defect": "interstitial O"}, "method": {"name": "r²SCAN supercell at one k-point, searched from several starting structures in PBEsol, relaxed in VASP, given its energies by single points in our DFT code, corrected for its size, and set against HSE06's band edges", "program": "VASP 6.6.1 for the supercells' structures, with our DFT code for their energies, our DFT code for the band edges and the permittivity, our DFT code for the search for higher spins, and pydefect 0.10.1 for the correction", "known_error": "This sort of defect wasn't checked systematically, but donors' levels deeper than 0.1 eV were 0.4 eV from measured ones on average, and anion vacancies' 0.6 eV; formation energies were 0.5 eV off for Schottky and Frenkel pairs, nearly all in halides, and a like calculation of neutral oxygen vacancies was 0.8 eV off. All those tests but the oxygen vacancies' had VASP's energies for the supercells, and not our DFT code's. For those energies the cells weren't relaxed again in our DFT code, which would usually change the energies only slightly. A capture's relaxation and emission peak are more sensitive to that."}, "notes": ["Charges from +4 to −2 were calculated, in a supercell of 76 atoms whose images lie 9.5 Å apart. There, at one mean-value k-point, away from Γ, VASP relaxed 22 defect structures with PBEsol, and then, with r²SCAN, the best at each charge that the defect held. A relaxation stops, often at its first step in the second functional, once it is predicted to gain under 4 meV more in the first or 8 meV in the second, and that gain is counted. One that runs out of steps may have up to 50 meV left. The size correction (after Kumagai and Oba) uses a static permittivity of 21 to 99 by axis.", "The remaining notes are on the crystal's structure and ground state.", "The gap in r²SCAN is typically 20 to 30% too narrow, by our tests."], "structure": {"cell": {"a": 9.508, "c": 8.951}, "sites": [["In", "18f", 0.0336, 0.2497, 0.6445], ["Mo", "3a", 0, 0, 0], ["O", "18f", 0.0172, 0.1768, 0.8814], ["O", "18f", 0.0195, 0.2187, 0.3946]], "relaxed_in": "r²SCAN", "starting_structure": "a calculated one from the Alexandria database"}, "values": {"host_band_gap_eV": 3.67, "stable_charges": null, "transition_levels": [{"charges": "+4/+2", "above_valence_band_eV": null, "below_conduction_band_eV": null}, {"charges": "+2/+1", "above_valence_band_eV": null, "below_conduction_band_eV": null}, {"charges": "+1/0", "above_valence_band_eV": 1.72, "below_conduction_band_eV": 1.95}, {"charges": "0/-2", "above_valence_band_eV": 2.2, "below_conduction_band_eV": 1.46}], "formation_energy_with_fermi_level_at_valence_band_top_eV": {"+4": null, "+3": null, "+2": null, "+1": 0.94, "0": 2.65, "-1": 5.24, "-2": 7.06}, "formation_energy_with_fermi_level_in_mid_gap_eV": null, "growth_for_these_energies": {"favours_the_defect": "most", "chemical_potentials_from_elements_at_0_K_eV": {"O": -1.1}, "in_equilibrium_with": ["the phases into which the crystal would decompose, in its place", "O₂ gas at 1000 K and 1 bar"]}, "opposite_growth": {"chemical_potentials_from_elements_at_0_K_eV": {"O": -2.17}, "in_equilibrium_with": ["the phases into which the crystal would decompose, in its place", "solid In₂O₃ from the Materials Project", "solid In₂Mo₃O₁₂ from the Materials Project", "solid MoO₂ from the Materials Project"], "adds_to_formation_energy_eV": 1.07}, "unpaired_electrons": {"+4": 2, "+2": 0, "+1": 1, "0": 0, "-2": 0}, "capture_of_a_carrier": {"charge_before": -1, "captures": "electron", "zero_phonon_line_eV": 1.85, "relaxation_energy_eV": 1.19, "mean_phonon_energy_meV": 59, "huang_rhys_factor": null, "classical_barrier_to_nonradiative_capture_eV": 0.09, "emission_peak_if_radiative_eV": null, "emission_width_at_300_K_eV": null}}, "ground_state": {"method": "r²SCAN", "program": "our DFT code", "energy_above_hull_meV_per_atom": 32, "magnetic_order": "none"}, "notes_on_the_results": {"notes": ["Aligned by the mean electrostatic potential, HSE06's valence-band top lies 0.74 eV below r²SCAN's, and its conduction-band bottom 0.20 eV above r²SCAN's, whose gap is 2.73 eV with the supercell's settings. Unless it is said below, a deep level stays put while those edges move, so its depth changes by that edge's shift.", "The formation energies and levels are from single points in our DFT code with r²SCAN, at the same k-point, on the structures that VASP relaxed: the perfect cell's and the defect's at charges of +4, +3, +2, +1, 0, −1 and −2, and also as the trapped hole distorts it. The elements' energies are our DFT code's too, as the chemical potentials are. The structures, the spins, the orbitals that decide which states count and the relaxation that follows a capture are VASP's. So are r²SCAN's own gap and band edges above, and the energy by which the perfect crystal traps a carrier, which therefore compares only roughly with the energies here.", "The level (0/−2) takes more than one electron at once (negative U), and there the charge −1 lies 0.38 eV higher.", "At a charge of −2, it has 1 Mo at 1.93 Å, 3 In at 2.27 Å and 2 O at 2.35 Å. At a charge of 0, it has 1 O at 1.46 Å. At a charge of +1, with one unpaired electron and 72% of the atoms' spin on two O, it has 1 O at 1.36 Å. At a charge of +4, with two unpaired electrons and 67% of the atoms' spin on three O, it has 2 O at 1.37 Å, and one O atom has moved 0.8 Å towards it.", "These energies put the crystal 32 meV per atom above its competing phases of other formulas, so it is taken as level with them, which narrows the chemical potentials' range or fixes them. From its element at 0 K, whatever else that would form, it costs 1.10 eV less.", "Where a closed shell's last filled and first empty orbitals lay close in energy and were at least partly localised, our DFT code relaxed it in r²SCAN both without spin and as a triplet. For the charge of +4, where they lay 0.08 eV apart, the triplet was then relaxed in VASP too, and there it lies 2.06 eV lower than the closed shell once the spread carriers have moved with the band edges (0.58 eV lower before), and so takes its place. No state with opposed spins and no net moment was sought.", "At a charge of −1 the defect can capture an electron from the conduction-band bottom, which frees 1.85 eV. The atoms then move, by 6.1 amu^½ Å in mass-weighted distance, and give 1.19 eV to phonons, so the emission peaks at 0.66 eV. Of that relaxation, 0.37 eV is the correction for the cell's size, mostly for the ions' polarisation beyond it. The motion and its forces are only those within the cell. By the forces that set off that motion, the phonons' mean energy is 59 meV, and so the Huang–Rhys factor is 20. That makes the band 0.62 eV wide at half its height in the cold, and 0.69 eV at 300 K. The two states' parabolas cross 0.09 eV up, which is the classical barrier to capture without light. Any error in HSE06's gap passes into these energies. This capture is at the level (−1/−2), 1.82 eV above the valence-band top and 1.85 eV below the conduction-band bottom. That isn't among the levels above, since the state at a charge of −1 misses being stable by 0.38 eV where it comes nearest. In that state, with one unpaired electron and 71% of the atoms' spin on two O, it has 1 Mo at 1.86 Å and 1 O at 2.06 Å. Stiff modes rule the phonons' mean energy, and far softer ones the atoms' motion, so that Huang–Rhys factor can't be trusted. By these energies so much of what the capture frees goes to phonons that it would hardly give light, so its peak and width are only for information. The electron is taken from its band's edge, though by this method it first traps itself in this crystal, by 0.64 eV, which would lower the zero-phonon line by as much. In our tests in GaN, this method's emission peaks were 0.15 to 0.9 eV too low.", "The closed shell at a charge of +2 came out unstable beside a stable open one, from whose structure it wasn't started. So a lower form or spin of it may have been missed, and its energy and levels aren't settled. That charge may be the lowest in mid-gap, so the energy there isn't settled. A separate search, for the crystal's doping limits, found this defect lower, with a formation energy at the valence-band top of 10.18 eV at a charge of −3 (for a charged state, that is VASP's energy plus the two codes' difference in this study). So which charges are stable isn't settled, nor is any level or energy that this undercuts.", "These numbers aren't settled, and are only for information. The charges that came out stable are +4, +1, 0 and −2. With the Fermi level at the valence-band top, the formation energy came out at −0.14 eV at a charge of +2. In mid-gap the formation energy came out at 2.65 eV.", "O₂ is taken as no richer than at 1000 K and 1 bar, and all else is at 0 K. With the Fermi level near enough to the valence-band top, or less than 0.14 eV below the conduction-band bottom, its energy may be below zero, and if so it would form until it had pushed the Fermi level back.", "Its structure at a charge of +2 isn't described here, and may differ by bonds that are broken or made. Each charge's spin was chosen at a k-point that splits degenerate levels, and in PBEsol unless another came close there or a triplet was run as above, so a higher one may be the true one. Only its likeliest places were calculated, so a lower one may have been missed. Only the nearest neighbours are listed, so longer bonds may be left out. In such a compound of Mo, HSE06's gap may be too wide as well as too narrow, and the levels' depths err with it. The edges' error also passes into the formation energies of charged states, and of those with a shallow or localised carrier.", "At one or more charges, the potentials at the distant atoms, on which the correction for the supercell's size is aligned, disagree among themselves. So that correction is unusually uncertain there, and the values that it's likeliest to spoil aren't given."]}, "run_times": {"this_property": ["Our DFT code, r²SCAN single point (19 atoms, 54 k-points): 9 s on 4 vCPUs (Intel Xeon 6975P-C).", "Our DFT code, HSE06 single point with band energies (19 atoms, 54 k-points, bands at 3 k-points): 57 s on 16 vCPUs (AMD EPYC).", "Our DFT code, r²SCAN single point with band energies (19 atoms, 100 k-points, bands at 4 k-points): 5 s on 16 vCPUs (Intel Xeon).", "Our DFT code, r²SCAN DFPT Γ-point phonons, permittivity and Born charges with their ground state (19 atoms, 81 k-points, further k-points of its own for the field's response): 62 s on 16 vCPUs (AMD EPYC).", "Our DFT code, r²SCAN DFPT Γ-point phonons with their ground state (19 atoms, 275 k-points): 84 s on 16 vCPUs (AMD EPYC).", "pydefect, finite-size charge corrections, 35 runs: 2 to 11 s each on 4 vCPUs, summing to 1.9 min.", "Our DFT code, r²SCAN relaxation of a supercell's atoms, to compare its spins, 2 runs (77 atoms, 1 k-point): 93 s (5 steps) and 7.9 min (spin-polarised, 12 steps) on 4 vCPUs (Intel Xeon).", "Our DFT code, r²SCAN single point, 9 runs (1 k-point): from 42 s (77 atoms, charged cell) to 2.0 min (77 atoms, spin-polarised, charged cell) on 4 vCPUs (Intel Xeon), summing to 10 min.", "Our DFT code, r²SCAN single point with band energies (19 atoms, 100 k-points, bands at 14 k-points): 23 s on 4 vCPUs (Intel Xeon).", "Its runs, timed or not, include those on the perfect crystal, and any on an element, but not those behind its hull of competing phases."]}}